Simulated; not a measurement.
{"formula": "K2CrO4", "space_group": "Pnma", "property": "the optical frequencies, with the atoms that move in each", "method": {"name": "lattice dynamics at Γ, starting from the crystal as relaxed in BLYP", "program": "our DFT code", "run_in": "BLYP", "as_run": ["Our DFT code calculated the vibrations at Γ by perturbation theory in BLYP, for the relaxed crystal."], "in_general": "The harmonic frequencies at the zone centre of the primitive cell are calculated in the ground state's own method and magnetic order, for a metal or an insulator. They leave out the longitudinal shift, anharmonicity and the rest of the zone, so they can't show that a crystal is stable. Against 15 or more crystals' measurements, r²SCAN's and HSE06's highest frequency was typically 2 or 3% off, more if soft. Our DFT code gives the force constants, or VASP the forces on displaced atoms, from which our own scripts take them. The scripts impose the crystal's symmetry and the acoustic sum rule, and find the modes."}, "notes": ["Our DFT code calculated the vibrations at Γ by perturbation theory in BLYP, for the relaxed crystal."], "caution": "Some of these results are doubtful; see the notes after them.", "structure": {"cell": {"a": 7.99, "b": 6.313, "c": 10.496}, "sites": [["K", "4c", -0.0093, 0.25, 0.2188], ["K", "4c", 0.305, 0.25, 0.9312], ["Cr", "4c", 0.2742, 0.25, 0.5966], ["O", "4c", 0.1406, 0.25, 0.474], ["O", "4c", 0.4683, 0.25, 0.5423], ["O", "8d", 0.2438, 0.0343, 0.686]], "relaxed_in": "BLYP", "starting_structure": "a measured one from the Crystallography Open Database"}, "values": {"lowest_optical_vibration_at_Γ_in_cm⁻¹": -17, "highest_vibration_at_Γ_without_the_longitudinal_shift_in_cm⁻¹": 912}, "notes_on_the_results": {"notes": ["Optical vibrations at Γ in cm⁻¹, each with the element that has the largest share of its kinetic energy: 17i (91% O), 8i (90% O), 29 (54% O), 32 (46% O), 36 (46% O), 52 (49% O), 56 (48% K), 56 (52% K), 56 (47% O), 59 (51% O), 60 (62% K), 65 (56% K), 70 (61% K), 73 (40% K), 73 (73% O), 74 (47% K), 74 (76% K), 77 (71% O), 80 (45% O), 85 (50% O), 86 (51% O), 90 (49% O), 96 (42% K), 97 (88% K), 104 (77% K), 107 (46% K), 108 (78% K), 110 (73% K), 112 (75% K), 116 (67% O), 121 (64% K), 129 (77% K), 129 (70% K), 129 (67% K), 131 (55% K), 132 (42% K), 135 (55% O), 136 (63% K), 140 (63% K), 148 (62% K), 148 (55% O), 151 (51% O), 155 (86% K), 159 (56% K), 167 (93% K), 334 (100% O), 334 (99% O), 340 (99% O), 342 (99% O), 342 (99% O), 345 (99% O), 348 (98% O), 351 (99% O), 373 (77% O), 376 (76% O), 381 (79% O), 384 (80% O), 384 (80% O), 386 (79% O), 387 (79% O), 390 (81% O), 393 (79% O), 393 (77% O), 399 (79% O), 401 (81% O), 844 (92% O), 846 (94% O), 850 (98% O), 850 (97% O), 851 (66% O), 853 (66% O), 855 (66% O), 856 (67% O), 858 (66% O), 858 (66% O), 879 (74% O), 881 (67% O), 897 (71% O), 900 (68% O), 907 (68% O), 912 (68% O). In a polar crystal these are the transverse frequencies.", "The lowest frequency is too near zero to tell whether the crystal would distort, since for such a vibration a real one under 60 cm⁻¹ can't be told from an imaginary one.", "By site, the lowest vibration's kinetic energy is 48% O3 and 43% O1.", "With an imaginary vibration, no element's frequency in step with its copies is given, nor the root mean square of all."], "on_the_method": {"caveats": ["The lowest frequency is too near zero to tell whether the crystal would distort, since for such a vibration a real one under 60 cm⁻¹ can't be told from an imaginary one."]}}, "run_times": {"this_calculation": ["Our DFT code, BLYP DFPT Γ-point phonons with their ground state (28 atoms, 36 k-points): 9.4 min on 16 vCPUs (AMD EPYC)."]}}